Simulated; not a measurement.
{"formula": "Ag3AsO4", "space_group": "R3c", "property": "lattice thermal conductivity", "of": {"temperature_K": 600}, "method": {"name": "the phonons' Boltzmann equation with three-phonon, four-phonon and isotope scattering, and wave-like tunnelling between branches, on forces from r²SCAN", "program": "The DFT code, phono3py 4.13 and FourPhonon 1.3, with our own scripts for the force constants", "known_error": "In our tests near 300 K, some in PBEsol, crystals that were too anharmonic for this method or had imaginary modes came out at 0.3 to 4 times the measured value."}, "notes": ["The crystal is taken as perfectly ordered, and any mixing of its elements on one kind of site, as in a solid solution, would usually lower the conductivity, and greatly if their masses differ widely.", "Wavevectors q are in the reciprocal axes of the conventional cell.", "The remaining notes are on the crystal's structure and ground state.", "r²SCAN puts Cu's and Ag's filled d levels too high, so such a compound's gap is typically 0.8 to 1.5 eV too narrow, and can close."], "caution": "Some of these results are doubtful; see the notes after them.", "structure": {"cell": {"a": 8.695, "c": 10.609}, "sites": [["Ag", "18b", 0.0305, 0.2667, 0], ["As", "6a", 0, 0, 0.237], ["O", "6a", 0, 0, 0.396], ["O", "18b", 0.2123, 0.0951, 0.1814]], "relaxed_in": "r²SCAN", "starting_structure": "a calculated one from the Alexandria database"}, "values": {"conductivity_W_per_m_K": null}, "ground_state": {"method": "r²SCAN", "program": "dft", "energy_above_hull_meV_per_atom": 7, "magnetic_order": "none"}, "notes_on_the_results": {"notes": ["The conductivity isn't settled, since at 600 K the calculated widths of its phonons are on average 38.5% of their frequencies, counting none as over 100%, and we trust this perturbation theory only up to 8%. Without four-phonon scattering, whose calculated rates are unsure once they are so high, the mean width would be 18.0%. The fitted force constants give no imaginary phonon.", "The solution itself came to 0.61 W/(m K), as a mean over directions. That and the figures below may be far off, and count as no values. In our tests, crystals that were too anharmonic mostly came out at 0.4 to 0.9 times their measured conductivities, but CuI at 4 times. The force constants were fitted to the forces in 86 randomly displaced supercells, with Born charges found by perturbation theory with r²SCAN.", "By direction, the solution came to 0.59 W/(m K) in the plane of a and b, and 0.66 along c.", "The heat capacity is 2.69 MJ/(m³ K). In displacements as large as classical thermal motion's, the cubic forces are 28% of the harmonic ones. The strongest bonds set that figure, which says little of a loosely held atom. Over all the modes, most of which carry little heat, the phonons' widths are on average 38.5% of their frequencies, and would be 18.0% without four-phonon scattering. Four-phonon collisions make 37% of the scattering of those that carry the heat.", "Half of the heat is carried by phonons below 77 cm⁻¹, and nine tenths below 346, in a spectrum that reaches 811 and whose widest gap runs from 459 to 740. Half is carried by free paths of over 0.23 nm, in modes that hold 6.7% of the heat capacity. Half is carried by phonons that are faster than 1.2 km/s, and half by those that live longer than 0.18 ps. These medians follow whichever modes still carry the heat, so more scattering can raise them.", "By frequency, in steps of 50 cm⁻¹ from zero, the shares of the heat are 43, 16, 15, 10, 5, 0, 2, 2 and 4%, with 4% above 450. By branch, counted from the lowest at each wavevector, the first 6 carry 17, 13, 6, 2, 2 and 2%, and the other 42 together 58%.", "These are the 8 modes with the largest shares of the heat on this mesh of 375 wavevectors, each with its number of equivalent wavevectors, its frequency, speed and lifetime, and their joint share: branch 1 at q = (1/5, 0, 1/5), ×6, 12 cm⁻¹, 1.2 km/s, 5.7 ps, 4.0%; branch 3 at q = (0, 0, 1/5), ×2, 23 cm⁻¹, 3.2 km/s, 1.9 ps, 2.9%; branch 1 at q = (1/5, 0, 0), ×6, 11 cm⁻¹, 1.3 km/s, 2.4 ps, 2.7%; branch 2 at q = (1/5, 0, 1/5), ×6, 13 cm⁻¹, 1.1 km/s, 4.0 ps, 2.6%; branch 2 at q = (1/5, 0, 0), ×6, 14 cm⁻¹, 1.6 km/s, 1.3 ps, 2.1%; branch 1 at q = (0, 1/5, 1/5), ×6, 14 cm⁻¹, 1.4 km/s, 1.6 ps, 1.6%; branch 1 at q = (1/5, 1/5, 1/5), ×12, 20 cm⁻¹, 1.1 km/s, 1.3 ps, 1.4%; branch 3 at q = (1/5, 0, 0), ×6, 30 cm⁻¹, 2.0 km/s, 0.38 ps, 1.0%. The modes nearest Γ also stand for the longer waves that the mesh misses, so their shares, and those of the lowest frequencies, depend on the mesh. The four-phonon rates are sampled at random, so the lifetime and share of a mode that is scattered mostly that way can be far off.", "It would be 14% higher without four-phonon scattering, the same with one isotope of each element, and the same by relaxation times, which treat every collision as resisting the flow. Tunnelling between modes gives 85% of it, or 0.52 W/(m K), which is left out of the shares of the heat above. In grains of 100 nm, whose walls scatter every phonon, it is 0.61 W/(m K), or 100% as much. That includes 0.52 W/(m K) of tunnelling, which was calculated again with the walls' scattering added to the modes' widths. Of the heat in those grains, tunnelling aside, half is carried below 77 cm⁻¹ and nine tenths below 348, and the lowest three branches carry 35%. With tunnelling, the conductivity within such a grain is 0.59 W/(m K) along a, 0.59 along b and 0.66 along c. Tunnelling isn't calculated again for the mean values without four-phonon scattering and with one isotope of each element, but is held at 0.52 W/(m K).", "By the fitted force constants, the lowest optical mode at Γ is 28 cm⁻¹, with 90% of its kinetic energy on Ag; and the lowest mode of the waves that double the cell, at q = (1/2, 0, 1/2), is 25 cm⁻¹, with 94% of its kinetic energy on Ag. Under 40 cm⁻¹ the fit can be off by tens of cm⁻¹, and can hide a weak instability. A mode can be low because its atoms are heavy, so these shares needn't show which atom is held most loosely.", "At 600 K its phonons are strongly damped. Heat then also shifts their frequencies, which is left out, and can change the value by a third or more.", "A separate calculation of its harmonic spectrum, by frozen waves, found no imaginary mode at its own wavevectors.", "The remaining notes are on the crystal's structure and ground state.", "The crystal lies 7 meV per atom above another structure of this formula, one built by analogy with a form of Ag₃VO₄, in space group C2/c."]}, "run_times": {"this_property": ["Drawing of randomly displaced supercells: 2 s on 4 vCPUs (AMD EPYC).", "r²SCAN single point, 90 runs: from 14 s (48 atoms, 24 k-points) to 1.8 min (80 atoms, 48 k-points) on 16 vCPUs, summing to 58 min.", "r²SCAN DFPT permittivity and Born charges with their ground state (16 atoms, 196 k-points, 500-point k-mesh for the density and further k-points of its own for the field's response): 1.8 min on 16 vCPUs (AMD EPYC).", "phono3py and FourPhonon, phonon Boltzmann transport with three-phonon scattering and randomly sampled four-phonon processes, after a fit of force constants to given forces (16 atoms, 375 three-phonon q-points): 2.9 min on 16 vCPUs (Intel Xeon).", "Together these used 17 vCPU-hours."]}}